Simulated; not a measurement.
{"material": "R-3m PdCoO₂(0001) on Pnma TiB(101)", "family": "joints between two conductors", "design": {"substrate": "TiB", "film": "PdCoO2", "fit": 1}, "method": "One abrupt interface between two stoichiometric slabs in vacuum, at 0 K, with the film strained to the substrate. Indices are on the axes of each space group's standard setting. Each crystal was relaxed beforehand in r²SCAN+rVV10 in VASP. The learned potential PET-MAD ranked its faces and endings, and with D3 chose the arrangement, and but for magnetic metals and some other magnets set the film's thinning and inner displacements and each slab's far face, which DFT holds as they are. r²SCAN+rVV10 in our DFT code (PAW, 480 eV, dipole correction) relaxed up to 6 Å on each side of the interface, and the same atoms of each slab alone, for up to three pairs of endings. The values are those of the pair with the highest work of separation less the cost of its two cuts, which is the potential's less what the bare slabs gain in DFT.", "check_against_measurements": {"summary": "The works were compared with published values for 30 pairs. The 6 pairs of solid elements, whose values rest on estimated surface energies, were 0.27 J/m² off (root mean square), but the 24 of a metal on a carbide, nitride or boride, mostly measured as liquid drops and then raised by 28% (the median by which the solid metals' calculated surface energies exceed their liquids' measured surface tensions), were 1.3 J/m² too high on average, and their differences hardly beat predicting none (1.15 against 1.26 J/m²). The work functions of 41 faces, nearly all of elements, were 0.31 eV off, and 0.11 eV too low on average. Works between other compounds, and the distance, are unchecked. About a fifth of the library was added after this comparison: most of its magnets, ordered alloys and semimetals, every crystal of over 24 atoms, and those with Pr, Nd or a noble gas.", "properties": {"work of separation": {"bar": "missed, with an error in a change of 1.18 J/m², against a bar of 0.45 and 1.44 for predicting no change", "least_change_taken_as_resolved": "1.45 J/m²"}, "contact potential": {"bar": "missed, with an error in a change of 0.41 eV, against a bar of 0.30 and 0.82 for predicting no change", "least_change_taken_as_resolved": "0.45 eV"}}}, "warnings": ["Nothing tests how far the two crystals would react in time, or whether this interface could be grown. Other faces, endings or oxygen contents can give very different values."], "caution": "Some of these results are doubtful; see the notes after them.", "substrate": {"formula": "TiB", "space_group": "Pnma", "lattice_lengths_A": [6.101, 3.047, 4.554], "face": "(101)", "cells_in_the_ending": 1, "outer_planes_before_relaxing": "Ti, Ti at 0.4 Å, TiB at 1.4 Å, B at 1.8 Å", "on_the_relaxed_bare_face": "each element's outermost atom lies at a depth of 0.0 Å for Ti and 1.5 Å for B", "bare_work_function_eV": 3.9}, "film": {"formula": "PdCoO2", "space_group": "R-3m", "lattice_lengths_A": [2.817, 2.817, 17.74], "face": "(0001)", "cells_in_the_ending": 1, "outer_planes_before_relaxing": "Pd, O at 2.0 Å, Co at 3.0 Å", "on_the_relaxed_bare_face": "each element's outermost atom lies at a depth of 0.0 Å for Pd, 2.1 Å for O and 3.0 Å for Co", "note": "The lattice lengths are the unstrained crystal's, and the bare levels the strained film's.", "bare_work_function_eV": 4.64}, "fit": "14 cells of PdCoO₂(0001) on 4 of TiB(101), with [01-10] along [1-2-1], in 92.8 Å² and 240 atoms; the film is strained by +0.5% and −4.1% in the plane and +0.9% along its normal", "values": {"work_of_separation_J_per_m2": 5.73, "shortest_distance_across_A": 2.31, "contact_potential_eV": 0.73}, "standard_errors": {"work_of_separation_J_per_m2": 0.01, "contact_potential_eV": 1.62, "shortest_distance_across_A": 0.24}, "definitions": {"work_of_separation_J_per_m2": "The energy to part the interface into two relaxed slabs, with the film still strained.", "shortest_distance_across_A": "The shortest distance between an atom of the substrate and one of the film.", "contact_potential_eV": "The film's work function less the substrate's, on the bare faces that join.", "standard_errors": "Rough allowances for tied endings, a field in a slab, charge in r²SCAN's bands or a semimetal's gap on the k-mesh. They aren't statistical, and leave out the method's own error."}, "search": ["the learned potential PET-MAD, with D3's dispersion, relaxed 96 placings of 6 pairs of endings, and has a work of separation of 5.79 J/m² for this one", "TiB ends, before relaxing and in one cell of its face, in Ti, Ti at 0.4 Å, TiB at 1.4 Å, B at 1.8 Å", "PdCoO₂ ends, before relaxing and in one cell of its face, in Pd, O at 2.0 Å, Co at 3.0 Å"], "other_endings": ["in the same DFT with PdCoO₂ ending in O, Co at 1.0 Å, O at 1.9 Å, which ranks 0.01 J/m² behind: contact potential +3.98 eV and work of separation 5.75 J/m², with a bare work function of 7.88 eV for PdCoO₂ and O–Ti nearest across (its joined cell's furthest atom, of O, moved 1.34 Å; less sure, for a rearranged joined cell and the start of a reaction or of mixing)", "in the same DFT with TiB ending in Ti, TiB at 1.0 Å, B at 1.4 Å, B₂ at 2.0 Å and PdCoO₂ ending in O, Co at 1.0 Å, O at 1.9 Å, which ranks 0.74 J/m² behind: contact potential +4.65 eV and work of separation 5.14 J/m², with a bare work function of 3.23 eV for TiB, a bare work function of 7.88 eV for PdCoO₂ and O–Ti nearest across (its joined cell's furthest atom, of Ti, moved 0.50 Å)", "another pair of endings ties with the first, in this ranking or in the potential's alone, so its values could have come first"], "bonding": "shortest distance across 2.31 Å (Pd–B, the film's atom first); contacts within 1.17 times their covalent radii and 0.7 Å of both atoms' shortest: Pd–B 2.2 per nm² at 2.31–2.41 Å, Pd–Ti 42.0 per nm² at 2.32–3.03 Å", "structure": {"cell_A": [[6.094, 7.613, 0.0], [-6.094, 7.613, 0.0], [0.0, 0.0, 38.4]], "symbols": "Ti B B B B Ti Ti Ti Ti B B B B Ti Ti Ti Ti B B B B Ti Ti Ti Ti B B B B Ti Ti Ti Ti B B B B Ti Ti Ti Ti B B B B Ti Ti Ti Ti B B B B Ti Ti Ti Ti B B B B Ti Ti Ti Ti B B B B Ti Ti Ti Ti B B B B Ti Ti Ti Ti B B B B Ti Ti Ti Ti B B B B Ti Ti Ti Ti B B B B Ti Ti Ti Ti B B B B Ti Ti Ti Ti B B B B Ti Ti Ti Ti B B B B Ti Ti Ti O Co O Pd O Co O Pd O Co O Pd O Co O Pd O Co O Pd O Co O Pd O Co O Pd O Co O Pd O Co O Pd O Co O Pd O Co O Pd O Co O Pd O Co O Pd O Co O Pd O Co O Pd O Co O Pd O Co O Pd O Co O Pd O Co O Pd O Co O Pd O Co O Pd O Co O Pd O Co O Pd O Co O Pd O Co O Pd O Co O Pd O Co O Pd O Co O Pd", "substrate_atoms": 128, "positions_from_the_learned_potential_A": [[-0.77, 11.45, 6.58], [-2.29, 9.86, 6.9], [-0.76, 13.74, 7.14], [3.81, 5.42, 7.36], [-0.76, 9.46, 7.62], [-2.29, 7.69, 7.8], [-2.29, 10.85, 8.91], [-0.76, 13.2, 9.28], [-0.76, 8.71, 10.1], [3.81, 6.95, 10.38], [-0.76, 11.02, 10.63], [-2.29, 10.18, 11.13], [5.33, 6.7, 11.32], [3.81, 4.91, 11.58], [-2.29, 8.05, 12.48], [-0.76, 10.45, 12.88], [-0.76, 13.6, 13.77], [-2.29, 11.82, 14.03], [-0.76, 8.31, 14.25], [3.81, 7.47, 14.74], [-0.76, 11.57, 14.98], [-2.28, 9.8, 15.22], [3.81, 5.31, 16.12], [-0.77, 7.69, 16.49], [-0.77, 10.87, 17.43], [-2.29, 9.08, 17.61], [-0.76, 13.19, 17.92], [3.8, 4.76, 18.39], [-0.78, 8.83, 18.47], [3.86, 7.09, 18.94], [-2.27, 10.08, 19.76], [-0.81, 12.46, 20.17], [2.28, 3.84, 6.58], [0.76, 2.25, 6.9], [2.28, 6.13, 7.14], [0.76, 5.42, 7.36], [-3.81, 9.46, 7.62], [-5.33, 7.69, 7.8], [0.76, 3.24, 8.91], [2.28, 5.58, 9.28], [-3.81, 8.71, 10.1], [0.76, 6.95, 10.38], [2.28, 3.41, 10.63], [0.76, 2.57, 11.13], [2.28, 6.7, 11.32], [0.76, 4.91, 11.58], [-5.33, 8.05, 12.48], [-3.81, 10.45, 12.88], [2.29, 5.98, 13.77], [0.76, 4.21, 14.03], [-3.81, 8.31, 14.25], [0.76, 7.47, 14.74], [2.29, 3.96, 14.98], [0.76, 2.19, 15.22], [0.77, 5.32, 16.11], [-3.81, 7.68, 16.48], [2.28, 3.27, 17.43], [0.76, 1.47, 17.6], [2.3, 5.6, 17.88], [0.77, 4.78, 18.38], [-3.81, 8.86, 18.43], [0.77, 7.08, 18.82], [0.78, 2.31, 19.81], [2.27, 5.03, 20.16], [2.28, 11.45, 6.58], [0.76, 9.86, 6.9], [-3.81, 6.13, 7.14], [0.76, 13.03, 7.36], [2.28, 9.46, 7.62], [0.76, 7.69, 7.8], [0.76, 10.85, 8.91], [-3.81, 5.58, 9.28], [2.28, 8.71, 10.1], [-5.33, 6.95, 10.38], [2.28, 11.02, 10.63], [0.76, 10.18, 11.13], [-3.81, 6.7, 11.32], [0.76, 12.53, 11.58], [0.76, 8.05, 12.48], [2.29, 10.45, 12.88], [-3.81, 5.98, 13.77], [0.76, 11.82, 14.03], [2.29, 8.31, 14.25], [-5.33, 7.47, 14.74], [2.28, 11.57, 14.98], [0.76, 9.8, 15.23], [0.76, 12.92, 16.13], [2.3, 7.69, 16.49], [2.29, 10.87, 17.43], [0.76, 9.08, 17.59], [-3.81, 5.57, 17.92], [0.76, 12.34, 18.42], [2.3, 8.84, 18.48], [-5.33, 7.08, 18.86], [0.76, 10.06, 19.73], [-3.78, 4.85, 20.18], [-0.77, 3.84, 6.58], [3.81, 9.86, 6.9], [-0.76, 6.13, 7.14], [-2.29, 5.42, 7.36], [-0.76, 1.85, 7.62], [3.81, 7.69, 7.8], [-2.29, 3.24, 8.91], [-0.76, 5.58, 9.28], [-0.76, 1.1, 10.1], [-2.29, 6.95, 10.38], [-0.76, 3.41, 10.63], [3.81, 10.18, 11.13], [-0.76, 6.7, 11.32], [-2.29, 4.91, 11.58], [3.81, 8.05, 12.48], [-0.76, 2.84, 12.88], [-0.76, 5.98, 13.77], [-2.29, 4.21, 14.03], [5.33, 8.31, 14.25], [-2.29, 7.47, 14.74], [-0.76, 3.96, 14.98], [3.81, 9.8, 15.22], [-2.29, 5.31, 16.12], [5.33, 7.69, 16.49], [-0.74, 3.27, 17.43], [3.82, 9.09, 17.62], [-0.77, 5.59, 17.87], [-2.27, 4.75, 18.41], [-0.76, 1.25, 18.44], [-2.34, 7.08, 18.9], [3.81, 10.11, 19.77], [-0.69, 5.03, 20.15], [0.34, 4.43, 31.82], [1.36, 5.68, 30.93], [2.38, 6.93, 29.92], [2.38, 6.94, 27.95], [2.38, 6.96, 25.96], [0.35, 4.39, 25.01], [1.35, 5.64, 24.01], [0.87, 6.13, 21.98], [0.78, 7.15, 31.82], [1.8, 8.4, 30.93], [2.82, 9.65, 29.92], [2.81, 9.66, 27.95], [2.82, 9.64, 25.96], [0.77, 7.12, 24.97], [1.8, 8.36, 24.0], [2.22, 8.08, 20.73], [3.39, 8.23, 31.82], [4.41, 9.49, 30.93], [-0.67, 3.12, 29.92], [-0.67, 3.13, 27.95], [-0.66, 3.13, 25.97], [3.39, 8.18, 24.95], [4.42, 9.42, 24.0], [4.77, 9.13, 21.83], [-2.27, 3.34, 31.82], [-1.25, 4.59, 30.93], [-0.23, 5.84, 29.92], [-0.23, 5.85, 27.95], [-0.23, 5.87, 25.97], [-2.26, 3.28, 25.01], [-1.25, 4.54, 24.05], [-1.7, 4.14, 22.06], [-1.83, 6.06, 31.82], [-0.81, 7.31, 30.93], [0.2, 8.56, 29.92], [0.2, 8.57, 27.95], [0.19, 8.58, 25.96], [-1.82, 6.03, 24.98], [-0.81, 7.27, 24.0], [-0.79, 7.86, 20.73], [-1.4, 8.78, 31.82], [-0.38, 10.03, 30.93], [0.64, 11.28, 29.92], [0.64, 11.29, 27.95], [0.65, 11.3, 25.98], [-1.4, 8.73, 24.96], [-0.37, 9.98, 24.03], [-0.5, 10.17, 21.91], [1.22, 9.87, 31.82], [2.23, 11.12, 30.93], [-2.84, 4.75, 29.92], [-2.84, 4.76, 27.95], [-2.83, 4.77, 25.97], [1.22, 9.81, 24.99], [2.24, 11.04, 24.03], [2.15, 10.46, 21.93], [1.65, 12.58, 31.82], [-3.43, 6.23, 30.93], [-2.41, 7.47, 29.92], [-2.41, 7.48, 27.95], [-2.42, 7.5, 25.95], [1.68, 12.54, 25.0], [-3.4, 6.19, 23.98], [-2.92, 6.45, 21.79], [-4.01, 7.69, 31.82], [-2.99, 8.94, 30.93], [-1.97, 10.19, 29.92], [-1.97, 10.2, 27.95], [-1.98, 10.2, 25.97], [-4.01, 7.65, 24.95], [-3.0, 8.9, 23.99], [-3.28, 9.04, 21.77], [-3.57, 10.41, 31.82], [-2.56, 11.66, 30.93], [-1.54, 12.91, 29.92], [-1.54, 12.92, 27.95], [-1.54, 12.94, 25.97], [-3.57, 10.36, 25.0], [-2.55, 11.62, 24.07], [-2.63, 11.61, 21.99], [2.96, 5.52, 31.82], [3.97, 6.77, 30.93], [4.99, 8.01, 29.92], [4.99, 8.02, 27.95], [4.98, 8.04, 25.96], [2.96, 5.49, 24.99], [3.99, 6.71, 23.97], [4.15, 6.53, 21.74], [-0.96, 11.5, 31.82], [0.06, 12.75, 30.93], [-5.02, 6.38, 29.92], [-5.02, 6.39, 27.95], [-5.01, 6.41, 25.96], [-0.95, 11.45, 25.02], [0.07, 12.7, 24.08], [0.58, 12.67, 22.08], [-0.53, 14.22, 31.82], [-5.6, 7.86, 30.93], [-4.58, 9.1, 29.92], [-4.59, 9.11, 27.95], [-4.59, 9.11, 25.96], [-0.52, 14.19, 24.98], [-5.6, 7.8, 24.0], [-5.43, 7.55, 21.25], [-0.09, 1.71, 31.82], [0.93, 2.96, 30.93], [1.95, 4.21, 29.92], [1.94, 4.22, 27.95], [1.95, 4.24, 25.97], [-0.08, 1.65, 24.97], [0.93, 2.92, 24.03], [0.86, 3.4, 21.94]], "relaxed_positions_A": [[-0.77, 11.45, 6.58], [-2.29, 9.86, 6.9], [-0.76, 13.74, 7.14], [3.81, 5.42, 7.36], [-0.76, 9.46, 7.62], [-2.29, 7.69, 7.8], [-2.29, 10.85, 8.91], [-0.76, 13.2, 9.28], [-0.76, 8.71, 10.1], [3.81, 6.95, 10.38], [-0.76, 11.02, 10.63], [-2.29, 10.18, 11.13], [5.33, 6.7, 11.32], [3.81, 4.91, 11.58], [-2.29, 8.05, 12.48], [-0.76, 10.45, 12.88], [-0.76, 13.6, 13.77], [-2.29, 11.82, 14.03], [-0.76, 8.31, 14.25], [3.81, 7.47, 14.75], [-0.76, 11.57, 14.98], [-2.29, 9.8, 15.24], [3.81, 5.32, 16.13], [-0.77, 7.7, 16.51], [-0.78, 10.89, 17.45], [-2.29, 9.09, 17.65], [-0.76, 13.21, 17.93], [3.8, 4.79, 18.4], [-0.77, 8.84, 18.53], [3.86, 7.12, 18.96], [-2.31, 10.08, 19.8], [-0.82, 12.49, 20.18], [2.28, 3.84, 6.58], [0.76, 2.25, 6.9], [2.28, 6.13, 7.14], [0.76, 5.42, 7.36], [-3.81, 9.46, 7.62], [-5.33, 7.69, 7.8], [0.76, 3.24, 8.91], [2.28, 5.58, 9.28], [-3.81, 8.71, 10.1], [0.76, 6.95, 10.38], [2.28, 3.41, 10.63], [0.76, 2.57, 11.13], [2.28, 6.7, 11.32], [0.76, 4.91, 11.58], [-5.33, 8.05, 12.48], [-3.81, 10.45, 12.88], [2.29, 5.98, 13.77], [0.76, 4.21, 14.03], [-3.81, 8.31, 14.25], [0.76, 7.47, 14.75], [2.29, 3.96, 14.97], [0.76, 2.19, 15.23], [0.76, 5.33, 16.12], [-3.82, 7.7, 16.49], [2.28, 3.28, 17.44], [0.76, 1.49, 17.62], [2.3, 5.62, 17.89], [0.77, 4.79, 18.38], [-3.82, 8.86, 18.46], [0.77, 7.09, 18.84], [0.77, 2.34, 19.83], [2.25, 5.03, 20.17], [2.28, 11.45, 6.58], [0.76, 9.86, 6.9], [-3.81, 6.13, 7.14], [0.76, 13.03, 7.36], [2.28, 9.46, 7.62], [0.76, 7.69, 7.8], [0.76, 10.85, 8.91], [-3.81, 5.58, 9.28], [2.28, 8.71, 10.1], [-5.33, 6.95, 10.38], [2.28, 11.02, 10.63], [0.76, 10.18, 11.13], [-3.81, 6.7, 11.32], [0.76, 12.53, 11.58], [0.76, 8.05, 12.48], [2.29, 10.45, 12.88], [-3.81, 5.98, 13.77], [0.76, 11.82, 14.03], [2.29, 8.31, 14.25], [-5.33, 7.47, 14.75], [2.28, 11.57, 14.98], [0.76, 9.8, 15.25], [0.76, 12.93, 16.14], [2.3, 7.7, 16.51], [2.29, 10.88, 17.44], [0.76, 9.09, 17.65], [-3.82, 5.59, 17.93], [0.76, 12.37, 18.44], [2.3, 8.85, 18.54], [-5.33, 7.13, 18.92], [0.74, 10.07, 19.77], [-3.78, 4.89, 20.2], [-0.77, 3.84, 6.58], [3.81, 9.86, 6.9], [-0.76, 6.13, 7.14], [-2.29, 5.42, 7.36], [-0.76, 1.85, 7.62], [3.81, 7.69, 7.8], [-2.29, 3.24, 8.91], [-0.76, 5.58, 9.28], [-0.76, 1.1, 10.1], [-2.29, 6.95, 10.38], [-0.76, 3.41, 10.63], [3.81, 10.18, 11.13], [-0.76, 6.7, 11.32], [-2.29, 4.91, 11.58], [3.81, 8.05, 12.48], [-0.76, 2.84, 12.88], [-0.76, 5.98, 13.77], [-2.29, 4.21, 14.03], [5.33, 8.31, 14.25], [-2.29, 7.47, 14.75], [-0.76, 3.96, 14.97], [3.81, 9.81, 15.24], [-2.29, 5.32, 16.13], [5.34, 7.7, 16.5], [-0.75, 3.28, 17.44], [3.81, 9.1, 17.66], [-0.77, 5.61, 17.88], [-2.28, 4.77, 18.42], [-0.76, 1.26, 18.47], [-2.34, 7.1, 18.92], [3.84, 10.11, 19.8], [-0.7, 5.03, 20.16], [0.35, 4.43, 31.85], [1.37, 5.69, 30.96], [2.39, 6.93, 29.95], [2.39, 6.94, 27.98], [2.38, 6.96, 25.98], [0.36, 4.4, 25.03], [1.36, 5.65, 24.02], [0.9, 6.14, 21.97], [0.79, 7.15, 31.85], [1.8, 8.41, 30.96], [2.82, 9.65, 29.95], [2.82, 9.66, 27.98], [2.82, 9.65, 25.99], [0.78, 7.12, 24.99], [1.81, 8.36, 24.01], [2.25, 8.12, 20.73], [3.4, 8.24, 31.85], [4.42, 9.49, 30.96], [-0.66, 3.13, 29.95], [-0.66, 3.14, 27.98], [-0.66, 3.13, 25.99], [3.39, 8.19, 24.97], [4.42, 9.44, 24.02], [4.78, 9.19, 21.83], [-2.26, 3.35, 31.85], [-1.24, 4.6, 30.96], [-0.22, 5.85, 29.95], [-0.23, 5.86, 27.98], [-0.23, 5.87, 26.0], [-2.26, 3.29, 25.02], [-1.24, 4.55, 24.08], [-1.67, 4.19, 22.09], [-1.83, 6.06, 31.85], [-0.81, 7.32, 30.96], [0.21, 8.56, 29.95], [0.21, 8.57, 27.98], [0.2, 8.58, 25.99], [-1.82, 6.04, 25.01], [-0.8, 7.27, 24.01], [-0.81, 7.87, 20.74], [-1.39, 8.78, 31.85], [-0.37, 10.04, 30.96], [0.65, 11.28, 29.95], [0.64, 11.29, 27.98], [0.65, 11.3, 26.0], [-1.39, 8.73, 24.98], [-0.37, 9.99, 24.04], [-0.51, 10.21, 21.93], [1.22, 9.87, 31.85], [2.24, 11.12, 30.96], [-2.84, 4.76, 29.95], [-2.84, 4.77, 27.98], [-2.83, 4.77, 26.0], [1.23, 9.81, 25.01], [2.24, 11.05, 24.04], [2.17, 10.55, 21.92], [1.66, 12.59, 31.85], [-3.42, 6.23, 30.96], [-2.4, 7.48, 29.95], [-2.4, 7.49, 27.98], [-2.41, 7.5, 25.98], [1.67, 12.55, 25.02], [-3.4, 6.19, 24.0], [-2.94, 6.46, 21.82], [-4.0, 7.7, 31.85], [-2.98, 8.95, 30.96], [-1.97, 10.2, 29.95], [-1.97, 10.21, 27.98], [-1.97, 10.2, 25.99], [-4.01, 7.65, 24.98], [-2.99, 8.9, 24.0], [-3.28, 9.08, 21.79], [-3.57, 10.42, 31.85], [-2.55, 11.67, 30.96], [-1.53, 12.91, 29.95], [-1.53, 12.92, 27.98], [-1.54, 12.94, 26.0], [-3.57, 10.36, 25.02], [-2.55, 11.62, 24.08], [-2.62, 11.66, 22.01], [2.96, 5.52, 31.85], [3.98, 6.77, 30.96], [5.0, 8.02, 29.95], [5.0, 8.03, 27.98], [4.99, 8.05, 25.98], [2.97, 5.49, 25.01], [3.99, 6.72, 23.98], [4.18, 6.56, 21.76], [-0.96, 11.5, 31.85], [0.06, 12.76, 30.96], [-5.01, 6.39, 29.95], [-5.01, 6.4, 27.98], [-5.01, 6.41, 25.99], [-0.95, 11.46, 25.04], [0.07, 12.7, 24.09], [0.57, 12.7, 22.08], [-0.52, 14.22, 31.85], [-5.6, 7.86, 30.96], [-4.58, 9.11, 29.95], [-4.58, 9.12, 27.98], [-4.59, 9.12, 25.98], [-0.52, 14.19, 25.0], [-5.6, 7.8, 23.99], [-5.43, 7.6, 21.31], [-0.08, 1.71, 31.85], [0.93, 2.97, 30.96], [1.95, 4.21, 29.95], [1.95, 4.22, 27.98], [1.95, 4.24, 26.0], [-0.08, 1.66, 24.99], [0.94, 2.93, 24.03], [0.87, 3.44, 21.95]], "largest_force_eV_per_A": 0.02}, "notes_on_the_results": {"warnings": ["The joined cell has rearranged, moving an atom of Pd in PdCoO₂ by 1.4 Å, and another search could end elsewhere.", "The crystals have begun to react or mix, and the values include that. These atoms have lost at least half of their shortest bonds to their own crystal, and are bonded to the other: 2 Pd of PdCoO₂ (from O to B) and 1 Pd of PdCoO₂ (from O to Ti)."]}, "run_times": ["structure search with the learned potential PET-MAD and D3 (240 atoms): 996 s on 16 vCPUs (AMD EPYC).", "r²SCAN+rVV10 relaxation of a slab in our DFT code, 6 runs (112 to 240 atoms): 78 to 1,217 s each on 16 vCPUs (AMD EPYC, Intel Xeon).", "r²SCAN+rVV10 single point of a slab in our DFT code, 3 runs (240 atoms): 377 to 514 s each on 60 vCPUs (AMD EPYC, Intel Xeon).", "r²SCAN+rVV10 single point of a slab in our DFT code, 3 runs (112 to 128 atoms): 186 to 233 s each on 16 vCPUs (AMD EPYC, Intel Xeon).", "r²SCAN+rVV10 relaxation of a slab in our DFT code (128 atoms): 551 s on 16 vCPUs (AMD EPYC).", "r²SCAN+rVV10 single point of a slab in our DFT code (128 atoms): 627 s on 16 vCPUs (AMD EPYC)."]}